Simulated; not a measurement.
{"formula": "Sr3TiVO7", "space_group": "I4mm", "property": "vacancy", "of": {"defect": "V vacancy", "charge": 0}, "method": {"name": "r²SCAN+U (U = 1.4 eV on Ti and 1 eV on V) supercell, relaxed in a fixed cell", "program": "dft", "known_error": ""}, "notes": ["Only the neutral defect was calculated, though in a crystal with a gap a charged one may cost less.", "The remaining notes are on the crystal's structure and ground state.", "r²SCAN+U can choose the wrong magnetic order, or give one to a crystal that really has none.", "A U can give moments to a compound with one d electron that really has none, as it does the metal SrVO₃, and VO₂, whose ions really pair."], "caution": "Some of these results are doubtful; see the notes after them.", "values": {"formation_energy_with_its_atom_put_in_its_element_eV": null, "element_as": null, "change_of_net_moment_muB": null}, "structure": {"cell": {"a": 3.911, "c": 20.034}, "sites": [["Sr", "2a", 0, 0, 0], ["Sr", "2a", 0, 0, 0.1766], ["Sr", "2a", 0, 0, 0.365], ["Ti", "2a", 0, 0, 0.7778], ["V", "2a", 0, 0, 0.5828], ["O", "2a", 0, 0, 0.4893], ["O", "2a", 0, 0, 0.6779], ["O", "2a", 0, 0, 0.8747], ["O", "4b", 0, 0.5, 0.0844], ["O", "4b", 0, 0.5, 0.276]], "relaxed_in": "r²SCAN+U (U = 1.4 eV on Ti and 1 eV on V)", "starting_structure": "a calculated one, made by putting other elements into a structure from the Materials Project or the Crystallography Open Database and relaxing it with the learned potential PET-OMat"}, "ground_state": {"method": "r²SCAN+U", "program": "dft", "energy_above_hull_meV_per_atom": 4, "magnetic_order": "antiferromagnetic", "kind_of_order_is_decided_in_this_method": false}, "notes_on_the_results": {"notes": ["Those differ slightly, which adds to the error of any difference between the runs, and can by itself fail a check.", "Its energy isn't settled. With the atom put back, the supercell doesn't return to the crystal's state, but stays 0.30 eV above it. In a supercell of 96 atoms that repeats every 11.1 Å, the calculation gave 5.39 eV for the vacancy, against V's fitted energy. Relaxed again without the vacancy, the supercell stays 0.30 eV above the undistorted crystal, so the vacancy is set against the undistorted one, with only 0.05 eV taken off for that. The cell's net moment changed by 3.00 μB. A lone vacancy's energy in this crystal may be very different, so nothing here counts as a value. A learned potential (PET-OMat) gave DFT its first guess. Five further starting structures for DFT had a new bond or two between the vacancy's anions, or one anion moved into the empty site. One of the second kind gave the lowest form.", "The remaining notes are on the crystal's structure and ground state.", "The magnetic order is undecided, since a last start reached a state below the one that is given, and no other orders were tried there.", "Relaxed from bonds that are long and short in turn from ion to ion, which the starting structure's symmetry forbids, the crystal reaches a state with parallel spins that lies 23 meV per V below the state that is given, with a gap of about 0.6 eV. That shifts atoms by up to 0.06 Å, and the gain includes any tilts or other moves that come with it. So it would distort, and the values are the undistorted crystal's."]}, "run_times": {"this_property": ["The learned potential PET-OMat, relaxations of a supercell with a vacancy (95 atoms, 1 defect position): 2.0 min on 16 vCPUs (AMD EPYC).", "r²SCAN+U relaxation in a fixed cell, 19 runs (95 atoms, 8 k-points, spin-polarised): from 3.3 min (12 steps) to 24 min (33 steps) on 16 vCPUs, summing to 3.1 h.", "r²SCAN+U single point (24 atoms, 32 k-points, spin-polarised): 42 s on 4 vCPUs (AMD EPYC).", "r²SCAN+U single point, 5 runs (spin-polarised): from 69 s (24 atoms, 192 k-points) to 7.2 min (95 atoms, 48 k-points) on 16 vCPUs (AMD EPYC), summing to 28 min.", "r²SCAN+U relaxation in a fixed cell (95 atoms, 8 k-points, spin-polarised, 23 steps): 89 min on 16 vCPUs (AMD EPYC).", "r²SCAN+U relaxation in a fixed cell (96 atoms, 8 k-points, spin-polarised, 14 steps): 2.7 h on 32 vCPUs (AMD EPYC).", "r²SCAN+U relaxation in a fixed cell, with its SCF unconverged (96 atoms, 8 k-points, spin-polarised, 5 steps): 47 min on 16 vCPUs (AMD EPYC).", "r²SCAN+U single point (96 atoms, 48 k-points, spin-polarised): 29 min on 32 vCPUs (AMD EPYC).", "Together these used 196 vCPU-hours.", "Its runs, timed or not, include those on the perfect crystal, but not any shared ones behind its element's energy."]}}